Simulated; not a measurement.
{"formula": "MgCoAs2O7", "space_group": "P2_1/c", "property": "a calculation that gave no result", "of": {"calculation": "the dielectric response"}, "method": {"name": "the dielectric response, for the crystal as relaxed in r²SCAN+U (U = 2.3 eV on Co)", "program": "dft"}, "notes": ["Perturbation theory here doesn't take r²SCAN+U with spin. So this calculation moves atoms for the vibrations and the Born charges, and takes the electronic permittivity from HSE06, or failing that from PBEsol. It also repeats the whole in PBEsol, for comparison.", "The remaining notes are on the crystal's structure and ground state.", "In our tests on oxides, the gap in r²SCAN with a U missed measured ones by 0.5 eV on average, and was about as often too wide as too narrow.", "r²SCAN+U can choose the wrong magnetic order, or give one to a crystal that really has none."], "caution": "The crystal's structure or ground state is in some doubt; see the notes after the results.", "structure": {"cell": {"a": 7.208, "b": 8.527, "c": 9.572, "beta": 114.73}, "sites": [["Mg", "4e", 0.2319, 0.0691, 0.1132], ["Co", "4e", 0.3065, 0.0573, 0.6722], ["As", "4e", 0.0458, 0.736, 0.7319], ["As", "4e", 0.4774, 0.7289, 0.0365], ["O", "4e", 0.0169, 0.5921, 0.6059], ["O", "4e", 0.1471, 0.2446, 0.7139], ["O", "4e", 0.0992, 0.5925, 0.1776], ["O", "4e", 0.2426, 0.6663, 0.901], ["O", "4e", 0.3642, 0.2414, 0.551], ["O", "4e", 0.4501, 0.5998, 0.6118], ["O", "4e", 0.4763, 0.0796, 0.3394]], "relaxed_in": "r²SCAN+U (U = 2.3 eV on Co)", "starting_structure": "a calculated one from the Materials Project"}, "ground_state": {"method": "r²SCAN+U", "program": "dft", "energy_above_hull_meV_per_atom": 4, "magnetic_order": "antiferromagnetic"}, "notes_on_the_results": {"notes": ["It was stopped before it finished.", "The remaining notes are on the crystal's structure and ground state.", "The crystal's relaxation moved far from the starting structure."]}, "run_times": {"this_calculation": ["r²SCAN+U finite-difference Γ-point phonons with their ground state, unfinished (44 atoms, 24 k-points, spin-polarised): 5.0 h on 16 vCPUs (Intel Xeon)."]}}